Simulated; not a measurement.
{"formula": "ZrRu3C", "space_group": "Pm-3m", "property": "Seebeck coefficient against doping and temperature", "of": {"carriers": "holes"}, "method": {"name": "Boltzmann equation at a constant relaxation time, on r²SCAN's bands with spin–orbit coupling", "program": "The DFT code and BoltzTraP2 26.3.1", "known_error": "In our tests on six undoped semimetals at 300 K, it had the wrong sign in four, and missed the measured coefficients by 9 to 177 μV/K. In later tests with the DFT code on ScAs and WSi₂, whose bands overlap by over 1 eV, it had the right signs, and missed their small coefficients by up to 7 μV/K. Our only test on a doped crystal whose bands overlap by over 0.1 eV in r²SCAN was Cu₃SbSe₄, which is really a semiconductor, and there it missed measured coefficients by up to 340 μV/K."}, "notes": ["Each mass is that of one parabolic band with as many holes and the same conductivity or Seebeck coefficient. Those are of the holes alone, and count the undoped crystal's own among them.", "While one sign of carrier conducts, the coefficient depends on how the relaxation time changes with energy, and not on its length. The second set of values has scattering in proportion to the density of states, which in doped crystals missed measurements by more, nearly always falling short, and sometimes had the wrong sign. Among undoped semimetals it had the measured sign in CoSi, NbP, NbAs, TaAs and ScAs, but on r²SCAN's bands not in Fe₂VAl.", "Doping only moves the Fermi level in the static crystal's bands, which is crude at 10²¹ per cm³. Phonon drag and polarons are left out, and whether the crystal can be so doped or so heated isn't calculated."], "caution": "Some of these results are doubtful; see the notes after them.", "structure": {"cell": {"a": 4.072}, "sites": [["Zr", "1a", 0, 0, 0], ["Ru", "3c", 0, 0.5, 0.5], ["C", "1b", 0.5, 0.5, 0.5]], "relaxed_in": "r²SCAN", "starting_structure": "a calculated one from the Materials Project"}, "values": {"net_doping_per_cm3": [1e+18, 1e+19, 1e+20, 1e+21], "seebeck_coefficient_microvolt_per_K": {"300 K": [0, 0, 0, 0], "600 K": [1, 1, 1, 1], "900 K": [2, 2, 2, 2]}, "seebeck_coefficient_with_scattering_by_density_of_states_microvolt_per_K": {"300 K": [2, 2, 2, 1], "600 K": [4, 4, 4, 2], "900 K": [6, 6, 5, 3]}, "conductivity_over_relaxation_time_1e18_per_ohm_m_s": {"300 K": [350, 350, 350, 360], "600 K": [360, 360, 360, 360], "900 K": [360, 360, 360, 360]}, "undoped_seebeck_coefficient_microvolt_per_K": {"300 K": 0, "600 K": 1, "900 K": 2}, "undoped_seebeck_coefficient_with_scattering_by_density_of_states_microvolt_per_K": {"300 K": 2, "600 K": 4, "900 K": 6}, "undoped_conductivity_over_relaxation_time_1e18_per_ohm_m_s": {"300 K": 350, "600 K": 360, "900 K": 360}, "undoped_carriers_of_each_sign_per_cm3": {"300 K": 4.4e+21, "600 K": 4.5e+21, "900 K": 4.6e+21}, "fermi_level_below_the_valence_band_top_eV": {"300 K": [1.0, 1.0, 1.01, 1.05], "600 K": [1.0, 1.0, 1.01, 1.05], "900 K": [1.0, 1.0, 1.01, 1.05]}, "conductivity_mass_in_electron_masses": {"300 K": [0.71, 0.71, 0.71, 0.73], "600 K": [0.72, 0.72, 0.72, 0.74], "900 K": [0.73, 0.73, 0.73, 0.75]}, "seebeck_mass_in_electron_masses": {"300 K": [1.1, 1.1, 1.1, 1.1], "600 K": [1.1, 1.1, 1.1, 1.1], "900 K": [1.1, 1.1, 1.1, 1.1]}, "highest_power_factor_over_relaxation_time_1e10_W_per_m_K2_s": {"300 K": 0.0069, "600 K": 0.035, "900 K": 0.13}, "doping_at_that_power_factor_per_cm3": {"300 K": 1e+21, "600 K": 1e+21, "900 K": 1e+21}, "seebeck_coefficient_at_that_power_factor_microvolt_per_K": {"300 K": 0, "600 K": 1, "900 K": 2}, "overlap_of_these_bands_eV": 1.77}, "ground_state": {"method": "r²SCAN", "program": "dft", "energy_above_hull_meV_per_atom": 30, "magnetic_order": "none"}, "notes_on_the_results": {"notes": ["The undoped crystal's own electrons and holes change the coefficient by 10 μV/K or more up to 10²¹ per cm³ at 300 K, up to 10²¹ at 600 K and up to 10²¹ at 900 K, and the second set's often at heavier doping and lower temperature too. Those values hang on the overlap, and on giving electrons and holes the same relaxation time. r²SCAN can close a real gap. HSE06 gives these bands no gap.", "The bands have an overlap of 1.77 eV, against an overlap of 1.79 eV without spin–orbit coupling. A narrow gap or an overlap can change much with the method, and these results with it.", "Within 0.3 eV of their top, the valence bands have maxima at Γ (one valley), at R (one valley, shared by 2 bands, 0.19 eV lower) and at R (one valley, 0.24 eV lower). Valleys with a barrier of under 15 meV between them count as one.", "BoltzTraP2 interpolated the bands from 538 k-points that symmetry leaves distinct, and misses further points in and around the overlap by about 1 meV.", "If the real crystal has a gap, even HSE06 may leave it too narrow or closed, since the structure was relaxed without one, which can move the bonds that set it.", "The undoped values hang on the overlap, and the coefficient above all on the assumption that electrons and holes have the same relaxation time.", "The highest power factor is sought among the dopings of 10¹⁷ to 10²¹ per cm³ that give the coefficient the carriers' own sign, and leave the Fermi level within 0.5 eV of the overlap. At 300, 600 and 900 K it is still rising at one of those limits. At 300, 600 and 900 K its coefficient is under 100 μV/K in size, so the carriers' own conduction of heat would leave a poor thermoelectric."]}, "run_times": {"this_property": ["r²SCAN+SOC single point with band energies (5 atoms, 686 k-points, bands at 35 k-points): 22 s on 4 vCPUs (AMD EPYC).", "r²SCAN+SOC single point with band energies, 3 runs (5 atoms, 686 k-points): from 7 s (bands at 79 k-points) to 24 s (bands at 239 k-points) on 16 vCPUs (AMD EPYC), summing to 43 s.", "BoltzTraP2, band interpolation and Boltzmann transport (5 atoms, 10 bands, 538 irreducible k-points): 42 s on 4 vCPUs (AMD EPYC).", "BoltzTraP2, band interpolation and search for valleys (5 atoms, 10 bands, 538 irreducible k-points): 34 s on 4 vCPUs (AMD EPYC).", "Together these used 18 vCPU-minutes."]}}